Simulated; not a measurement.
{"formula": "Zn2Co3O8", "space_group": "P6_3mc", "property": "piezoelectric response", "method": {"name": "r²SCAN+U (U = 2.3 eV on Co), from the Berry phases and stresses of strained cells, the Born charges and the vibrations at Γ, at 0 K, with those charges from Berry phases, and with the electronic permittivity in HSE06, in its magnetic order and averaged over that order's domains", "program": "dft", "known_error": "In our tests of r²SCAN on three crystals like wurtzite, d₃₃ was 2 to 20% from the measured one, and a soft crystal's coefficients, or those whose electrons' and atoms' parts largely cancel, can be much further off; none of those tests was on a magnet."}, "notes": ["Perturbation theory here doesn't take r²SCAN with spin, so the electronic permittivity, on which k² and g rest in part, is HSE06's. In our tests HSE06's electronic permittivity was 5% below the measured one in MnO, and 7 to 25% below PBEsol+U's in four oxides.", "The coefficients are the independent ones of one structural domain, in Voigt's notation, with x along a and y in the plane of a and b. e is for a held strain, and d for a free crystal. Both change sign in the inverted crystal.", "The remaining notes are on the crystal's structure and ground state.", "In our tests on oxides, the gap in r²SCAN with a U missed measured ones by 0.5 eV on average, and was about as often too wide as too narrow.", "r²SCAN+U can choose the wrong magnetic order, or give one to a crystal that really has none."], "caution": "Some of these results are doubtful; see the notes after them.", "structure": {"cell": {"a": 5.645, "c": 9.215}, "sites": [["Zn", "2b", "1/3", "2/3", 0], ["Zn", "2b", "1/3", "2/3", 0.3956], ["Co", "6c", 0.1639, 0.8361, 0.6812], ["O", "2a", 0, 0, 0.0746], ["O", "2b", "1/3", "2/3", 0.7886], ["O", "6c", 0.1569, 0.8431, 0.2804], ["O", "6c", 0.4815, 0.5185, 0.5658]], "relaxed_in": "r²SCAN+U (U = 2.3 eV on Co)", "starting_structure": "a calculated one from the Materials Project"}, "values": {"largest_longitudinal_e_C_per_m2": 0.12, "largest_longitudinal_d_pC_per_N": 0.4, "largest_shear_d_pC_per_N": 0.9, "size_of_hydrostatic_d_pC_per_N": 0.8, "largest_longitudinal_g_mV_m_per_N": 5.3, "largest_thickness_coupling_k2_percent": 0.1, "largest_shear_thickness_coupling_k2_percent": 0.1, "largest_clamped_film_e31f_C_per_m2": 0.21, "largest_harvesting_figure_GPa": 0.55, "e_C_per_m2": {"e15": 0.03, "e31": 0.23, "e33": 0.05}, "d_pC_per_N": {"d15": 0.6, "d31": 0.6, "d33": -0.4}, "elastic_constants_GPa": {"C11": 341, "C12": 136, "C13": 119, "C33": 225, "C44": 45.2}}, "ground_state": {"method": "r²SCAN+U", "program": "dft", "energy_above_hull_meV_per_atom": 112, "magnetic_order": "antiferromagnetic"}, "notes_on_the_results": {"notes": ["The longitudinal e is largest in size along any direction 51° from c, at +0.12 C/m². Of that, −0.02 comes from the electrons with the atoms held, and +0.14 from the atoms' shifts, to which the vibration at 593 cm⁻¹ (83% O and 15% Co, by kinetic energy) gives +0.26.", "A plate's most nearly longitudinal thickness vibration has a coupling k² of up to 0.1%, with the plate's normal along any direction 43° from c. Along it, the static permittivity with the cell held is 11.8, and the stiffness against stretching is 243 GPa. A shear thickness vibration's k² is up to 0.1%, with the normal along any direction 24° from c. Its motion is along (x, y, z) = (0.90, 0.00, −0.43) if the normal lies between x and z, with an e of 0.07 C/m² in size and a stiffness at zero field of 66.1 GPa. The static permittivity along that normal is 9.9.", "In a film that its substrate holds in the plane, the transverse coefficient e₃₁,f, which is the charge on its faces for a stretch in the plane, is up to 0.21 C/m² in size, with the film's normal along c. With that normal, e₃₁,f is +0.21 C/m² for any stretch in the plane. Of the +0.21, −0.11 comes from the electrons with the atoms held, and +0.32 from the atoms' shifts, to which the vibration at 225 cm⁻¹ (67% Zn, 19% O and 13% Co, by kinetic energy) gives +0.16. The harvesting figure e₃₁,f²/ε is up to 0.55 GPa, with the normal along c, where the film's relative permittivity is 8.9.", "In size, the largest longitudinal d is 0.4 pC/N, along c. The largest voltage coefficient g of a plate with electrodes on its faces, which is d over the free crystal's permittivity, both along its normal, is 5.3 mV m/N, along c. The largest shear coefficient of any cut is 0.9 pC/N in size, with the field along any direction 32° from c, and the shear in a plane that contains the field. The hydrostatic coefficient, which is the polarisation that an equal pressure on all sides gives, is 0.8 pC/N in size. For a field along the polar axis, in whichever sense gives the larger result, the least of the three principal strain coefficients is −0.4 pC/N. That is no further from zero than its error of 0.8 pC/N, so its sign isn't settled.", "For comparison, the crystal was relaxed again and calculated wholly in PBEsol, with a U of 3.32 eV on Co. Its volume there is 0.5% smaller. Its gap on the k-mesh is then 0.88 eV. That gives a largest longitudinal e of 0.13 C/m² and d of 0.5 pC/N. That relaxation, and any run in PBEsol with phonons or Berry phases, count in this record's times, but not in its values.", "The remaining notes are on the crystal's structure and ground state.", "Learned potentials relaxed some other structures of this formula and put them higher, and DFT didn't calculate them, so one may still be lower."]}, "run_times": {"this_property": ["r²SCAN+U finite-difference Γ-point phonons with their ground state (52 atoms, 54 k-points, spin-polarised): 45 min on 16 vCPUs (AMD EPYC).", "r²SCAN+U single point with Berry-phase polarisation, 54 runs (52 atoms, spin-polarised): from 70 s (96 k-points) to 6.7 min (112 k-points) on 16 vCPUs, summing to 2.6 h.", "HSE06 single point (52 atoms, 16 k-points, spin-polarised): 43 min on 16 vCPUs (AMD EPYC).", "HSE06 DFPT permittivity and Born charges with their ground state (52 atoms, 16 k-points, further k-points of its own for the field's response, spin-polarised): 26 min on 32 vCPUs (Intel Xeon).", "PBEsol+U single point, 2 runs (52 atoms, 24 k-points, spin-polarised): 36 to 75 s each on 4 vCPUs.", "PBEsol+U single point, 2 runs (52 atoms, spin-polarised): 37 s (90 k-points) and 41 s (96 k-points) on 16 vCPUs (AMD EPYC).", "PBEsol+U search for the lowest filling of the orbitals (52 atoms, 8 k-points, spin-polarised, light settings): 3.1 min on 4 vCPUs (Intel Xeon).", "PBEsol+U relaxation (52 atoms, 54 k-points, spin-polarised, 5 steps): 86 s on 16 vCPUs (Intel Xeon).", "PBEsol+U single point with band energies, 2 runs (52 atoms, 90 k-points, spin-polarised): 88 s (bands at 34 k-points) and 3.2 min (bands at 70 k-points) on 16 vCPUs (Intel Xeon).", "PBEsol+U DFPT Γ-point phonons, permittivity and Born charges with their ground state (52 atoms, 54 k-points, further k-points of its own for the field's response, spin-polarised): 21 min on 16 vCPUs (AMD EPYC).", "PBEsol+U single point with Berry-phase polarisation, 7 runs (52 atoms, 200 k-points, spin-polarised): 74 s to 3.0 min each on 16 vCPUs, summing to 14 min.", "Together these used 90 vCPU-hours."]}}